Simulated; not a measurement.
{"material": "GaN with Ca on 16.7% of the cation sites and Zr on 16.7% of the cation sites, as a (0001) film at -2% biaxial strain", "series": ["GaN with 8 X on cation sites and 8 Zr on cation sites, in a cell of 48 formula units, as a film at -2% strain: the element X changes", "GaN with 8 Ca on cation sites and 8 X on cation sites, in a cell of 48 formula units, as a film at -2% strain: the element X changes", "GaN with n Ca on cation sites and n Zr on cation sites, in a cell of 48 formula units, as a film at -2% strain: the number n changes", "GaN with 8 Ca on cation sites and 8 Zr on cation sites, in a cell of 48 formula units, as a film: the strain changes"], "method": "Plane-wave PAW DFT in our DFT code, with static nuclei, in a neutral periodic cell of 48 formula units, Ga32Ca8Zr8N48. Structures were searched with the learned potential PET-MAD, which also proposed the steps, and relaxed on r²SCAN+rVV10's forces at the k-point (¼, ¼, ¼). Values in r²SCAN, PBEsol and LDA are each relaxed again in that functional, on its own lattice, and HSE06's are single points on the r²SCAN+rVV10 structures. Energies, gaps and charges are taken on four k-points that include Γ, after a search for lower electronic states, which also tries spin in the main method, and in the others if the gap is narrow. A gap is between the last filled and the first empty level there, a defect's included. The smooth cutoff is centred at 570 eV, or 510 eV in HSE06. The film is a bulk cell with no surfaces, whose plane is held at this strain from the same composition's stress-free wurtzite phase (positive is tensile). Its height is free. The cations are in one fixed quasi-random arrangement. Coordinations are Hoppe's effective ones, with their weighted bond lengths. The layered structure is the wurtzite's own cell, relaxed with each column's mean buckling held at zero, so it needn't be a minimum. Two cells' levels are lined up by the mean electrostatic potential at their N atoms. There is no vibrational, surface or interface energy.", "known_errors": ["The checks against measurements give mean differences, for r²SCAN+rVV10 unless another method is named. Our marks were set beforehand. A value's is in brackets, and changes between compositions or stresses have to be within 50% of their size, with 80% going the right way.", "The lattice constant a, against AlScN and GaScN films: 0.8% off on 13 values (mark 1%); the changes are 31% off; 9 of 9 go the right way. This met our marks.", "The ratio c/a, against AlScN, AlBN, GaScN and ZnMgO films: 0.9% off on 20 values (mark 1.5%); the changes are 33% off; 12 of 12 go the right way. This met our marks.", "The HSE06 gap, against AlScN, AlBN, AlYN and ZnMgO films: 12% off on 13 values (mark 10%); the changes are 39% off; 7 of 8 go the right way. This missed our marks.", "The dopant's share past which rock salt is lower than wurtzite, against where it first appears in films: 33% off on 4 values (mark 25%). This missed our marks. It's 49% against 35 to 40% in AlScN, 37% against 58% in ZnMgO, and 19% against 30% in AlCrN.", "Other dopants weren't checked, nor the effects of vacancies or strain.", "VASP's r²SCAN+rVV10 differs by 1% on 7 energies (of 339 meV per formula unit on average).", "In undoped crystals, on 33 energies (of 350 meV per formula unit on average), the differences from the RPA are 3% for r²SCAN+rVV10, 5% for r²SCAN, 9% for PBEsol, 6% for LDA and 4% for HSE06.", "A doped cell's stress-free phases are searched twice, the second time harder. So a lower form may remain.", "Another quasi-random arrangement of the dopants changed 36 energies between phases by 5% on average, and 27 meV per formula unit at most."], "energy_over_the_wurtzite_phase_meV_per_formula_unit": {"layered hexagonal (held flat)": {"r²SCAN+rVV10": 406.1, "r²SCAN": 396.1, "PBEsol": 383.3, "LDA": 399.4, "HSE06": 403.5, "methods_agree_on_the_sign": "yes"}}, "lowest_of_these": {"r²SCAN+rVV10": "wurtzite", "r²SCAN": "wurtzite", "PBEsol": "wurtzite", "LDA": "wurtzite", "HSE06": "wurtzite"}, "changes": {"from": "GaN with Ca on 16.7% of the cation sites and Zr on 16.7% of the cation sites, as a (0001) film at 0% biaxial strain", "the layered hexagonal (held flat) phase's energy over the wurtzite phase's, in meV per formula unit": {"r²SCAN+rVV10": 83.1, "r²SCAN": 71.2, "PBEsol": 80.9, "LDA": 90.0, "HSE06": 71.7, "methods_agree_on_the_sign": "yes"}, "the wurtzite phase's gap, in eV": {"r²SCAN+rVV10": 0.08, "r²SCAN": 0.07, "PBEsol": 0.07, "LDA": 0.06, "HSE06": 0.07, "methods_agree_on_the_sign": "yes"}, "the wurtzite phase's last filled and first empty levels, in eV": {"HSE06": [-0.01, 0.06]}}, "phases": {"wurtzite": {"search": "PET-MAD relaxed 17 starts, of which 17 kept this phase, and r²SCAN+rVV10 refined 1.", "r²SCAN+rVV10": {"a_A": 3.288, "c_A": 5.398, "c_over_a": 1.642, "mean_u": 0.3772, "least_and_most_buckling_of_a_column_A": [0.4, 0.81], "volume_per_cation_site_A3": 25.28, "by_element": {"Ga": {"coordination": 3.9, "bond_A": 1.95, "bader_charge_e": 1.63}, "Ca": {"coordination": 4.0, "bond_A": 2.272, "bader_charge_e": 1.44}, "Zr": {"coordination": 3.9, "bond_A": 2.059, "bader_charge_e": 2.26}, "N": {"coordination": 3.6, "bond_A": 1.984, "bader_charge_e": -1.71}}, "mean_stress_in_the_plane_GPa": -5.2}, "r²SCAN": {"a_A": 3.296, "c_A": 5.412}, "PBEsol": {"a_A": 3.289, "c_A": 5.4}, "LDA": {"a_A": 3.259, "c_A": 5.35}, "gap_eV": {"r²SCAN+rVV10": 1.78, "r²SCAN": 1.78, "PBEsol": 1.39, "LDA": 1.52, "HSE06": 2.56}}, "layered hexagonal (held flat)": {"r²SCAN+rVV10": {"a_A": 3.288, "c_A": 5.413, "c_over_a": 1.646, "mean_u": 0.5, "least_and_most_buckling_of_a_column_A": [0.0, 0.0], "volume_per_cation_site_A3": 25.35, "by_element": {"Ga": {"coordination": 3.2, "bond_A": 1.862, "bader_charge_e": 1.62}, "Ca": {"coordination": 4.0, "bond_A": 2.242, "bader_charge_e": 1.43}, "Zr": {"coordination": 4.2, "bond_A": 2.07, "bader_charge_e": 2.32}, "N": {"coordination": 2.9, "bond_A": 1.909, "bader_charge_e": -1.7}}, "mean_stress_in_the_plane_GPa": -16.2}, "r²SCAN": {"a_A": 3.296, "c_A": 5.52}, "PBEsol": {"a_A": 3.289, "c_A": 5.415}, "LDA": {"a_A": 3.259, "c_A": 5.324}, "gap_eV": {"r²SCAN+rVV10": 1.9, "r²SCAN": 1.81, "PBEsol": 1.49, "LDA": 1.69, "HSE06": 2.65}, "last_filled_and_first_empty_levels'_shifts_from_the_wurtzite_phase_eV": {"HSE06": [-0.13, -0.04]}}}, "r²SCAN+rVV10_structure_of_the_wurtzite_phase": {"cell_A": [[9.865, 0.0, 0.0], [0.0, 11.392, 0.0], [0.0, 0.0, 10.796]], "fractional_positions": {"Ga": "0.9975 0.0093 0.9925; 0.1684 0.2427 0.9984; 0.0021 0.1570 0.2454; 0.9953 0.0084 0.5025; 0.1571 0.2577 0.5038; 0.9974 0.1705 0.7462; 0.1642 0.4155 0.7438; 0.9890 0.6703 0.2650; 0.1582 0.9277 0.2585; 0.9933 0.4990 0.5159; 0.9889 0.6675 0.7425; 0.1606 0.9188 0.7460; 0.3305 0.1672 0.2578; 0.5074 0.4076 0.2581; 0.5109 0.2506 0.4962; 0.3306 0.4964 0.0159; 0.4998 0.7429 0.9938; 0.5132 0.9236 0.2611; 0.5164 0.7530 0.5029; 0.5059 0.9050 0.7408; 0.8341 0.2449 0.9880; 0.6724 0.1578 0.2582; 0.6752 0.9980 0.5035; 0.8359 0.2454 0.5028; 0.6706 0.1652 0.7356; 0.8322 0.4118 0.7428; 0.6581 0.4968 0.9954; 0.8357 0.9225 0.2596; 0.6800 0.4996 0.5059; 0.8317 0.7570 0.5093; 0.6710 0.6647 0.7413; 0.8409 0.9246 0.7455", "Ca": "0.1648 0.4015 0.2504; 0.3382 0.9936 0.0108; 0.3423 0.0081 0.4815; 0.3308 0.1550 0.7389; 0.5080 0.4148 0.7529; 0.3370 0.6818 0.7700; 0.6671 0.0031 0.9881; 0.8096 0.7570 0.9871", "Zr": "0.9949 0.4945 0.9880; 0.1404 0.7594 0.0099; 0.1622 0.7548 0.5009; 0.5045 0.2523 0.0094; 0.3368 0.6737 0.2328; 0.3361 0.4951 0.4971; 0.8320 0.4078 0.2514; 0.6707 0.6685 0.2557", "N": "0.9964 0.9972 0.1832; 0.1653 0.2193 0.1755; 0.9987 0.1696 0.4312; 0.1514 0.4249 0.4558; 0.0028 0.0094 0.6824; 0.1437 0.2603 0.6815; 0.0021 0.1739 0.9318; 0.1748 0.4124 0.9429; 0.9821 0.5148 0.1815; 0.1487 0.7572 0.2080; 0.9870 0.6603 0.4461; 0.1394 0.9172 0.4338; 0.9962 0.5005 0.6996; 0.1398 0.7563 0.6864; 0.9990 0.6586 0.9235; 0.1498 0.9167 0.9296; 0.3375 0.9966 0.2309; 0.5072 0.2437 0.2065; 0.3292 0.2097 0.4319; 0.5243 0.4175 0.4376; 0.3327 0.9614 0.6864; 0.5185 0.2383 0.6672; 0.3366 0.1812 0.9476; 0.4901 0.4228 0.9656; 0.3544 0.4985 0.2022; 0.5118 0.7632 0.1816; 0.3451 0.6739 0.4315; 0.5332 0.9037 0.4343; 0.3155 0.4999 0.6795; 0.5236 0.7473 0.6739; 0.3184 0.6662 0.9977; 0.5023 0.8867 0.9177; 0.6732 0.0004 0.2022; 0.8357 0.2394 0.1776; 0.6754 0.1640 0.4375; 0.8393 0.4124 0.4438; 0.6724 0.9987 0.6860; 0.8357 0.2497 0.6834; 0.6704 0.1897 0.9163; 0.8192 0.4116 0.9326; 0.6650 0.4951 0.1842; 0.8369 0.7576 0.2053; 0.6781 0.6629 0.4447; 0.8392 0.9187 0.4439; 0.6936 0.5087 0.6787; 0.8327 0.7561 0.6913; 0.6354 0.6444 0.9213; 0.8552 0.9312 0.9186"}}, "run_times": ["one phase's search with PET-MAD, and its r²SCAN+rVV10 relaxations in our DFT code, 2 runs (96 atoms): 200 to 273 s each on 8 vCPUs (AMD EPYC).", "one phase's r²SCAN+rVV10 relaxations in our DFT code as a clamped film, with starts and steps from PET-MAD (96 atoms): 472 s on 8 vCPUs (Intel Xeon).", "one route's r²SCAN+rVV10 relaxations and elastic bands in our DFT code, with starts and steps from PET-MAD (96 atoms): 1,700 s on 8 vCPUs (AMD EPYC 9755).", "r²SCAN+rVV10 single points in our DFT code, with a search for lower electronic states and Bader charges (96 atoms): 851 s on 8 vCPUs (AMD EPYC 9755).", "the phases, bands and saddle relaxed again in r²SCAN, in our DFT code, with steps from PET-MAD (96 atoms): 1,077 s on 8 vCPUs (AMD EPYC 9755).", "r²SCAN single points in our DFT code, with a search for lower electronic states (96 atoms): 392 s on 8 vCPUs (AMD EPYC 9755).", "the phases, bands and saddle relaxed again in PBEsol, in our DFT code, with steps from PET-MAD (96 atoms): 724 s on 8 vCPUs (AMD EPYC 9755).", "PBEsol single points in our DFT code, with a search for lower electronic states (96 atoms): 115 s on 8 vCPUs (AMD EPYC 9755).", "the phases, bands and saddle relaxed again in LDA, in our DFT code, with steps from PET-MAD (96 atoms): 779 s on 8 vCPUs (AMD EPYC 9755).", "LDA single points in our DFT code, with a search for lower electronic states (96 atoms): 104 s on 8 vCPUs (AMD EPYC 9755).", "HSE06 single points in our DFT code, with a search for lower electronic states (96 atoms): 34 s on one H100."]}